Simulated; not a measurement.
{"material": "amorphous SiO₂/largely crystalline HfO₂ with an oxide layer of 50% Ce and 50% Cs, at 3.6×10¹⁴ cations/cm²", "family": "thinner and thicker dipole layers between amorphous silica and largely crystalline hafnia", "design": {"dopant": "Ce", "codopant": "Cs", "share": 50, "cations": 4}, "added_cations_1e14_per_cm2": {"Ce": 1.81, "Cs": 1.81}, "method": "Learned potentials made this structure. NEP89 quenched the two films, and PET-MAD relaxed them, and then, with every mass set to 25 u, melted the middle of the stack at 5000 K, held it at 3200 K for 4.5 ps, cooled it to 1400 K in 9 ps and then to 100 K, and relaxed it. r²SCAN at 500 eV (PAW, Γ point, dipole correction) then relaxed it for up to 12 steps, towards 0.12 eV/Å. Atoms tagged 0 stayed where the potentials put them, and those tagged 2 moved as one body. The undoped stacks' and crystalline oxides' values were calculated beforehand in the DFT code, with the same PAW files. A threshold shift is the vacuum step of a blank, which is the same stack with a layer of HfO₂, less this stack's. The blank's layer has as many cations as this one. What HSE06 adds to the blank is taken from a blank with eight. No cell was tested for whether bonds still join the silica to the hafnia.", "check_against_measurements": "At this dose the method failed its check. With La, Al and Y, mean shifts from the blank were 0.165 V off, where predicting no shift gives 0.166, though the three came out in the measured order. From the stack with no layer, which wasn't the check's zero, they were 0.05 V off. The measured values were interpolated or scaled from other doses, and the other elements and quantities are unchecked at this one. No measured shift was compared for Ce. No measured shift was compared for Cs.", "limits": "There is no silicon channel, gate metal or fixed charge, and the layer was put at the interface by hand. The potentials have no explicit long-range electrostatics. PET-MAD's energies favour large dipoles more than r²SCAN's do, so it probably exaggerates differences between layers. The slab's free faces can set its gap. The melt's height is fixed by an assumed volume for each oxide, which the added thickness mostly repeats.", "note": "This is one small glass. Its step scatters from glass to glass by 0.6 to 1.2 V, depending on the layer, so only the mean of many is a prediction. A state's shares are as the DFT code divides it among the atoms, and another division would give other shares.", "zero_of_the_shifts": "The blank only adds HfO₂ to HfO₂, which should shift nothing, yet its vacuum step lies 0.21 ± 0.05 V from that of the stack with no layer, for an unknown cause. So the zero of these shifts is unsure by about that much, and those from the blank were mostly more negative than the measured ones.", "threshold_shift_of_all_cells_V": {"mean": -0.886, "standard_error": 0.075, "cells": 119, "mean_from_the_stack_with_no_layer": -0.658}, "r2SCAN": {"vacuum_step_hafnia_less_silica_eV": -0.083, "slab_gap_eV": 1.082, "highest_filled_state_shares": {"O": 0.95, "Si": 0.0, "Hf": 0.04, "Ce": 0.0, "Cs": 0.0}, "lowest_empty_state_shares": {"O": 0.03, "Si": 0.0, "Hf": 0.0, "Ce": 0.97, "Cs": 0.0}, "threshold_shift_V": -1.328, "largest_force_left_eV_per_angstrom": 0.047, "dopants": {"Ce": {"effective_coordination_number": 5.2, "oxygen_bond_angstrom": 2.226, "share_of_its_oxygens_on_Si": 0.45, "share_of_its_oxygens_on_Hf": 0.64}, "Cs": {"effective_coordination_number": 5.67, "oxygen_bond_angstrom": 3.117, "share_of_its_oxygens_on_Si": 0.55, "share_of_its_oxygens_on_Hf": 0.55}}, "Si_O_Si_bridges": 43, "oxygens_on_one_Si": 10, "O_O_bonds": 0}, "structure_from_the_learned_potentials": {"cell_angstrom": [10.5, 10.5, 29.0], "elements": "O Si O Si O O Si Si O Si O Si O O O O Si O O O O Si Si O O O Si O O O O O Si O O O O Si O O O O Si O O Si Si Si O O O Si O O Si O O O O O O Si Si O O O O O Si Si Si Si O Hf O O Hf O O O Hf Hf O O O Hf O Hf O Hf O O Hf O O O O Hf O O O O O Hf Hf O O Hf Hf O O Hf Hf O Hf O O Hf O O O O O O O O Hf O Hf O Hf O O O O O O Hf O O O Hf Hf Hf O O O Ce O Cs Cs Ce O", "tags": "001110000111110001010111100110010101011101101011111100110110000000000011112222222112121111212222121111112121222222222121111222211122121211112111111111111", "positions_angstrom": [[10.264, 2.8, 5.723], [2.263, 7.018, 7.267], [4.125, 5.516, 12.845], [7.948, 0.36, 12.464], [4.121, 7.392, 11.058], [3.798, 2.827, 8.512], [10.419, 5.594, 7.763], [8.931, 3.667, 6.232], [3.517, 6.931, 6.264], [4.806, 6.953, 12.473], [5.542, 1.798, 10.187], [4.042, 2.388, 10.043], [7.398, 4.306, 11.856], [4.987, 9.971, 11.213], [2.628, 7.058, 8.848], [5.298, 7.05, 8.088], [6.586, 6.3, 8.68], [0.343, 9.204, 15.416], [7.691, 7.498, 8.745], [8.658, 6.471, 10.907], [1.378, 5.684, 7.084], [0.635, 3.299, 12.868], [1.801, 1.093, 11.463], [8.98, 2.694, 10.218], [0.533, 0.194, 11.074], [4.754, 1.205, 6.571], [3.985, 2.627, 6.908], [7.472, 0.068, 10.872], [0.17, 2.259, 13.962], [5.816, 10.239, 8.541], [1.142, 0.468, 6.353], [2.213, 0.45, 12.924], [9.658, 3.0, 8.793], [1.199, 2.575, 11.526], [2.437, 2.69, 6.359], [1.933, 4.249, 13.192], [10.167, 6.987, 8.539], [7.237, 5.808, 11.364], [3.757, 3.576, 11.121], [9.293, 10.246, 13.152], [7.506, 3.908, 5.445], [1.601, 8.311, 10.842], [5.983, 0.197, 10.159], [3.308, 9.922, 7.663], [9.827, 4.1, 12.364], [5.055, 7.336, 6.501], [0.572, 9.379, 10.176], [9.036, 7.423, 9.625], [6.247, 5.693, 10.106], [8.119, 1.977, 12.554], [9.57, 8.809, 10.197], [2.993, 4.693, 12.015], [1.452, 8.335, 6.759], [1.031, 9.946, 8.76], [2.648, 7.138, 10.434], [3.008, 1.173, 10.41], [5.306, 8.948, 6.277], [2.165, 5.715, 11.059], [6.438, 6.739, 12.423], [5.923, 6.235, 5.635], [10.247, 4.506, 8.945], [1.723, 9.815, 7.338], [6.281, 4.722, 6.207], [6.855, 5.044, 7.696], [4.933, 3.802, 6.279], [8.547, 2.899, 7.614], [9.44, 5.187, 6.542], [0.447, 2.175, 8.208], [0.943, 2.064, 6.638], [4.836, 10.209, 7.236], [3.085, 1.251, 16.237], [8.599, 3.235, 11.713], [3.828, 2.685, 16.299], [0.531, 0.294, 14.202], [0.616, 6.401, 23.491], [0.611, 8.843, 23.553], [9.366, 2.455, 23.13], [2.362, 6.45, 21.532], [4.112, 6.4, 23.49], [2.363, 1.203, 21.548], [2.362, 7.696, 23.122], [4.137, 3.862, 18.009], [3.988, 0.219, 15.311], [9.362, 9.175, 21.739], [2.958, 0.439, 17.719], [5.865, 2.455, 23.13], [4.1, 0.024, 19.923], [5.9, 1.468, 19.427], [9.116, 8.081, 17.679], [2.382, 6.728, 19.314], [5.86, 6.454, 21.532], [2.163, 2.917, 18.066], [0.615, 5.038, 22.014], [2.363, 3.921, 21.733], [7.614, 8.843, 23.555], [0.614, 3.6, 23.549], [0.604, 7.803, 19.328], [9.363, 7.699, 23.123], [7.637, 0.051, 19.933], [6.701, 10.426, 13.421], [7.65, 2.578, 19.758], [2.567, 8.238, 17.709], [4.143, 2.56, 19.571], [9.355, 6.761, 19.344], [4.113, 10.29, 22.03], [0.697, 0.109, 19.671], [9.366, 6.451, 21.536], [0.543, 4.052, 18.392], [7.614, 10.291, 22.033], [5.865, 3.926, 21.735], [7.615, 1.158, 23.507], [2.364, 2.453, 23.131], [0.613, 10.29, 22.031], [9.367, 3.921, 21.731], [7.617, 5.037, 22.012], [0.617, 1.156, 23.507], [4.111, 8.841, 23.551], [9.373, 1.439, 19.414], [4.115, 1.155, 23.506], [5.871, 5.276, 17.824], [4.103, 5.278, 19.788], [9.338, 5.353, 17.9], [0.604, 5.353, 19.906], [5.864, 9.179, 21.743], [7.617, 3.6, 23.545], [5.864, 1.207, 21.548], [5.863, 7.697, 23.122], [5.887, 8.088, 17.814], [7.564, 9.286, 18.339], [9.371, 2.883, 17.907], [4.113, 5.037, 22.014], [2.362, 9.176, 21.74], [1.539, 1.073, 15.777], [9.364, 1.202, 21.55], [5.922, 0.068, 17.977], [7.612, 6.403, 23.485], [7.59, 7.808, 19.716], [2.329, 1.488, 19.478], [6.004, 2.833, 17.893], [7.576, 5.289, 19.87], [4.113, 3.598, 23.547], [7.626, 4.015, 18.313], [4.249, 9.293, 18.284], [5.82, 6.612, 19.356], [4.135, 7.814, 19.67], [2.282, 5.372, 17.827], [4.507, 8.024, 13.622], [4.594, 10.186, 13.342], [9.155, 0.131, 17.848], [2.306, 6.613, 15.212], [8.207, 7.731, 14.771], [0.524, 9.371, 17.597], [0.53, 2.623, 19.855]]}, "structure_after_r2SCAN": {"cell_angstrom": [10.5, 10.5, 29.0], "elements": "O Si O Si O O Si Si O Si O Si O O O O Si O O O O Si Si O O O Si O O O O O Si O O O O Si O O O O Si O O Si Si Si O O O Si O O Si O O O O O O Si Si O O O O O Si Si Si Si O Hf O O Hf O O O Hf Hf O O O Hf O Hf O Hf O O Hf O O O O Hf O O O O O Hf Hf O O Hf Hf O O Hf Hf O Hf O O Hf O O O O O O O O Hf O Hf O Hf O O O O O O Hf O O O Hf Hf Hf O O O Ce O Cs Cs Ce O", "tags": "001110000111110001010111100110010101011101101011111100110110000000000011112222222112121111212222121111112121222222222121111222211122121211112111111111111", "positions_angstrom": [[10.264, 2.8, 5.723], [2.263, 7.018, 7.267], [4.17, 5.525, 12.83], [8.009, 0.368, 12.445], [4.134, 7.401, 11.045], [3.798, 2.827, 8.512], [10.419, 5.594, 7.763], [8.931, 3.667, 6.232], [3.517, 6.931, 6.264], [4.82, 6.98, 12.467], [5.575, 1.804, 10.18], [4.071, 2.387, 10.041], [7.422, 4.325, 11.882], [5.038, 9.957, 11.188], [2.628, 7.058, 8.848], [5.298, 7.05, 8.088], [6.586, 6.3, 8.68], [0.462, 9.222, 15.386], [7.691, 7.498, 8.745], [8.666, 6.467, 10.894], [1.378, 5.684, 7.084], [0.669, 3.302, 12.867], [1.835, 1.088, 11.46], [8.98, 2.703, 10.218], [0.569, 0.197, 11.063], [4.754, 1.205, 6.571], [3.985, 2.627, 6.908], [7.518, 0.089, 10.848], [0.192, 2.294, 13.98], [5.816, 10.239, 8.541], [1.142, 0.468, 6.353], [2.263, 0.454, 12.914], [9.658, 3.0, 8.793], [1.227, 2.566, 11.527], [2.437, 2.69, 6.359], [1.977, 4.242, 13.182], [10.167, 6.987, 8.539], [7.244, 5.816, 11.365], [3.801, 3.57, 11.127], [9.367, 10.273, 13.109], [7.506, 3.908, 5.445], [1.609, 8.3, 10.85], [6.024, 0.206, 10.149], [3.308, 9.922, 7.663], [9.867, 4.105, 12.34], [5.055, 7.336, 6.501], [0.585, 9.376, 10.18], [9.04, 7.429, 9.623], [6.258, 5.68, 10.103], [8.132, 1.989, 12.552], [9.582, 8.81, 10.197], [3.035, 4.694, 12.013], [1.452, 8.335, 6.759], [1.031, 9.946, 8.76], [2.661, 7.134, 10.434], [3.048, 1.169, 10.412], [5.306, 8.948, 6.277], [2.2, 5.704, 11.05], [6.452, 6.781, 12.399], [5.923, 6.235, 5.635], [10.247, 4.506, 8.945], [1.723, 9.815, 7.338], [6.281, 4.722, 6.207], [6.855, 5.044, 7.696], [4.933, 3.802, 6.279], [8.547, 2.899, 7.614], [9.44, 5.187, 6.542], [0.447, 2.175, 8.208], [0.943, 2.064, 6.638], [4.836, 10.209, 7.236], [3.237, 1.241, 16.224], [8.62, 3.25, 11.719], [4.005, 2.656, 16.253], [0.606, 0.323, 14.231], [0.774, 6.344, 23.459], [0.769, 8.786, 23.52], [9.523, 2.398, 23.098], [2.519, 6.393, 21.5], [4.269, 6.343, 23.457], [2.52, 1.146, 21.516], [2.52, 7.639, 23.089], [4.312, 3.81, 17.995], [4.128, 0.189, 15.281], [9.52, 9.118, 21.707], [3.114, 0.39, 17.669], [6.022, 2.398, 23.098], [4.251, -0.03, 19.88], [6.06, 1.404, 19.396], [9.267, 8.002, 17.658], [2.544, 6.657, 19.292], [6.017, 6.397, 21.499], [2.333, 2.85, 18.03], [0.773, 4.981, 21.982], [2.52, 3.864, 21.701], [7.771, 8.786, 23.522], [0.771, 3.543, 23.517], [0.749, 7.735, 19.304], [9.52, 7.642, 23.09], [7.79, -0.0, 19.898], [6.768, 10.398, 13.39], [7.813, 2.525, 19.726], [2.713, 8.176, 17.69], [4.305, 2.504, 19.542], [9.498, 6.676, 19.322], [4.271, 10.232, 21.998], [0.861, 0.047, 19.615], [9.523, 6.394, 21.503], [0.708, 3.978, 18.362], [7.772, 10.234, 22.0], [6.022, 3.868, 21.703], [7.772, 1.101, 23.475], [2.521, 2.396, 23.098], [0.771, 10.233, 21.999], [9.524, 3.864, 21.699], [7.774, 4.98, 21.98], [0.774, 1.099, 23.475], [4.269, 8.784, 23.518], [9.532, 1.379, 19.384], [4.272, 1.098, 23.474], [6.026, 5.208, 17.808], [4.251, 5.224, 19.748], [9.504, 5.28, 17.868], [0.764, 5.294, 19.866], [6.022, 9.122, 21.711], [7.774, 3.543, 23.513], [6.021, 1.15, 21.516], [6.02, 7.64, 23.089], [6.039, 8.016, 17.789], [7.715, 9.216, 18.329], [9.535, 2.801, 17.869], [4.27, 4.98, 21.982], [2.52, 9.119, 21.707], [1.714, 1.118, 15.696], [9.522, 1.145, 21.517], [6.078, -0.001, 17.945], [7.769, 6.346, 23.453], [7.741, 7.754, 19.703], [2.496, 1.436, 19.453], [6.165, 2.761, 17.865], [7.743, 5.234, 19.825], [4.27, 3.541, 23.514], [7.789, 3.939, 18.282], [4.4, 9.226, 18.262], [5.977, 6.552, 19.332], [4.293, 7.76, 19.649], [2.437, 5.318, 17.79], [4.501, 8.054, 13.602], [4.655, 10.224, 13.313], [9.31, 0.051, 17.826], [2.298, 6.592, 15.196], [8.252, 7.845, 14.766], [0.664, 9.272, 17.634], [0.691, 2.563, 19.823]]}, "run_times": ["melt and quench of 2 cells with the learned potential PET-MAD, 64 runs (153 atoms): 3,071 to 5,132 s each on 4 vCPUs (AMD EPYC, Intel Xeon).", "r²SCAN relaxation, 125 runs (153 atoms): 310 to 4,930 s each on 16 vCPUs (AMD EPYC, Intel Xeon).", "HSE06 single point, 4 runs (153 atoms): 398 to 984 s each on 16 vCPUs (AMD EPYC, Intel Xeon).", "r²SCAN relaxation, with no result as it passed its time limit: 21,604 s on 16 vCPUs (AMD EPYC)."]}